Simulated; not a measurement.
{"formula": "Ag2CdSiTeSe3", "space_group": "Cm", "property": "large polarons", "method": {"name": "r²SCAN+rVV10, by Fröhlich's model and Feynman's solution of it, from the band masses, the Born charges and the vibrations at Γ, with the response to a field in r²SCAN", "program": "dft", "known_error": "In our tests on six simple semiconductors and halides, the electrons' coupling lay within 20% of the value that follows from measurements in five (listed by Devreese, arXiv:cond-mat/0004497) and was half of it in CuCl (whose measured phonon we took from memory), and holes, edges of d or f bands and compounds of Pb, Bi or Po weren't tested."}, "notes": ["Spin–orbit coupling is left out. Where an edge is made of the levels of Te or Se, other than s levels, it can change that carrier's mass severalfold, and the other values change with the mass.", "Masses are in electron masses, at the polar phonons' energy from each band edge, and α is the Fröhlich coupling. The model leaves out short-range forces, which can trap a carrier whatever its α.", "Here k is in the reciprocal vectors of the cell that is given.", "The remaining notes are on the crystal's structure and ground state.", "r²SCAN+rVV10 puts Cu's and Ag's filled d levels too high, so such a compound's gap is typically 0.6 to 1.1 eV too narrow, and can close."], "caution": "Some of these results are doubtful; see the notes after them.", "structure": {"cell": {"a": 8.453, "b": 8.272, "c": 7.328, "beta": 124.04}, "sites": [["Ag", "4b", 0, 0.2284, 0], ["Cd", "2a", 0.4725, 0, 0.4823], ["Si", "2a", 0.965, 0, 0.4795], ["Te", "2a", 0.3234, 0, 0.7419], ["Se", "2a", 0.8543, 0, 0.7006], ["Se", "4b", 0.3675, 0.2787, 0.2518]], "relaxed_in": "r²SCAN+rVV10", "starting_structure": "a calculated one from the Open Quantum Materials Database"}, "values": {"electron_frohlich_coupling": 0.317, "electron_polaron_binding_meV": 6.8, "electron_polaron_mass_m_e": 0.12, "hole_frohlich_coupling": 0.912, "hole_polaron_binding_meV": 20, "hole_polaron_mass_m_e": 1.0, "mean_longitudinal_polar_phonon_meV": 21}, "ground_state": {"method": "r²SCAN+rVV10", "program": "dft", "energy_above_hull_meV_per_atom": 62, "magnetic_order": "none"}, "notes_on_the_results": {"notes": ["ε∞ is 7.74 and ε₀ is 10.7, and 1/ε∞ − 1/ε₀, as a mean over directions, is 0.0352. The longitudinal polar modes that screen most lie between 14 and 51 meV. One mean stands for them only roughly.", "Electrons, at Γ: the conductivity mass is 0.12, and α uses ⟨√m⟩² = 0.12. Summed over the polar modes, α is 0.32, and with a mean phonon of 21 meV the length √(ħ/2mω) is 39.4 Å. The polaron is bound by 6.8 meV, and its mass is 0.12.", "Holes, at a point near k = (0.86, 0, −0.25): the conductivity mass is 0.80, and α uses ⟨√m⟩² = 1.0. Summed over the polar modes, α is 0.91, and with a mean phonon of 21 meV the length √(ħ/2mω) is 13.3 Å. The polaron is bound by 19.7 meV, and its mass is 1.0. With the band's anisotropy, the coupling is taken to add to the polaron's mass as α = 1.22 would in a round band. By direction and band, the masses run from about 0.36 to 2.6 or more, so one mass stands for them only roughly. At 0.35 Å⁻¹ from this edge the band is still within 0.04 eV of it, where even the heaviest fitted mass would put it 0.18 eV away. So these carriers are heavier along that way than the model takes them to be, and their values are rough. Another valley at Γ, 0.06 eV further from the gap, is left out.", "With so narrow a calculated gap, ε∞ and a light band's mass can be far off, and the polarons' values with them."]}, "run_times": {"this_property": ["r²SCAN+rVV10 finite-difference Γ-point phonons with their ground state (8 atoms, 180 k-points): 3.7 min on 16 vCPUs (AMD EPYC).", "r²SCAN DFPT permittivity and Born charges with their ground state (8 atoms, 180 k-points, further k-points of its own for the field's response): 2.5 min on 16 vCPUs (AMD EPYC).", "r²SCAN+rVV10 single point with band energies, 2 runs (8 atoms, 120 k-points): 18 s (bands at 105 k-points) and 22 s (bands at 197 k-points) on 16 vCPUs (AMD EPYC).", "r²SCAN+rVV10 single point with band energies, 3 runs (8 atoms, 120 k-points): from 15 s (bands at 1 k-point) to 19 s (bands at 15 k-points) on 4 vCPUs (AMD EPYC), summing to 52 s.", "Together these used 1.9 vCPU-hours."]}}